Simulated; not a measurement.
{"formula": "K4PdAs2S8", "space_group": "P-1", "property": "refractive index and optical absorption", "method": {"name": "r²SCAN+rVV10 by independent particles, moved to HSE06's gap, without excitons, local fields, phonons or spin–orbit coupling", "program": "dft", "known_error": "In our tests on 54 crystals with direct gaps over 1.2 eV, it missed the refractive index measured below the gap by 3% on average, while Abbe numbers were about a quarter too high, and absorption near the edge was often only half the measured."}, "notes": ["The onsets share the error of HSE06's gap. In our tests on nine compounds of Pd, Pt or Ir without moments, none an oxide, fluoride or chloride, HSE06 missed the measured gap by 0.3 eV on average, either way.", "Coordinates of k are in the reciprocal axes of the conventional cell.", "The remaining notes are on the crystal's structure and ground state.", "The gap in r²SCAN+rVV10 is typically 20 to 30% too narrow, by our tests."], "values": {"refractive_index_at_long_wavelengths": 2.14, "electronic_permittivity": 4.58, "refractive_index_at_589_nm": 2.25, "refractive_index_at_589_nm_by_polarisation": {"at 36° from b": 2.15, "at 35° from a": 2.19, "at 46° from c": 2.41}, "birefringence_at_long_wavelengths": 0.21, "birefringence_at_589_nm": 0.26, "abbe_number": null, "onset_of_direct_absorption_at_1_per_μm_eV": 2.96, "onset_above_band_gap_eV": 0.22, "onset_of_direct_absorption_at_10_per_μm_eV": 3.51, "direct_absorption_at_589_nm_per_μm": 0, "efficiency_of_an_ideal_solar_cell_0.5_μm_thick_by_direct_absorption_percent": 5.1}, "structure": {"cell": {"a": 6.366, "b": 6.894, "c": 9.089, "alpha": 88.05, "beta": 82.96, "gamma": 84.06}, "sites": [["K", "2i", 0.2477, 0.7902, 0.5292], ["K", "2i", 0.2985, 0.3394, 0.1378], ["Pd", "1a", 0, 0, 0], ["As", "2i", 0.1717, 0.2782, 0.7359], ["S", "2i", 0.1497, 0.8136, 0.1902], ["S", "2i", 0.2133, 0.5531, 0.8238], ["S", "2i", 0.2476, 0.266, 0.4994], ["S", "2i", 0.331, 0.0377, 0.8615]], "relaxed_in": "r²SCAN+rVV10", "starting_structure": "a calculated one from the Open Quantum Materials Database"}, "ground_state": {"method": "r²SCAN+rVV10", "program": "dft", "energy_above_hull_meV_per_atom": 0, "magnetic_order": "none"}, "notes_on_the_results": {"notes": ["Every transition is moved up by 0.94 eV, which makes the least direct gap 2.74 eV, as in HSE06. That is also its band gap.", "The transition across r²SCAN+rVV10's least direct gap, at the zone-boundary point k = (0.5, 0, 0), is forbidden or nearly so: its Kane energy 2|p|²/m is under 0.01 eV. The first transition at that point whose mean Kane energy is 1 eV or more lies 1.40 eV higher.", "Some polarisation reaches 1 per μm at 2.90 eV, and at 3.08 eV all of them do, a spread of 0.18 eV. The first polarisation lies at 19° from a and the last nearly perpendicular to the ab plane, 89° apart.", "Up to 10 eV, the mean ε₂, smoothed by 0.1 eV, has peaks of 4.6 at 4.3 eV, 5.0 at 6.0 eV, 6.3 at 8.0 eV and 5.0 at 9.7 eV.", "The mean index rises by 0.1056 from 656 to 486 nm, for an Abbe number of 11.9, which doesn't count, since the crystal absorbs at or near those wavelengths.", "Sunlight (AM1.5G) offers 3.6 mA/cm² above the band gap of 2.74 eV, of which a film 500 nm thick on a mirror, with no reflection at its front, absorbs 2.3. With only the radiative loss of a perfect absorber with that gap, a film's efficiency would be 5.1%."]}, "run_times": {"this_property": ["HSE06 single point with band energies (15 atoms, 24 k-points, bands at 7 k-points): 20 s on 16 vCPUs (AMD EPYC).", "r²SCAN+rVV10 single point with independent-particle optics (15 atoms, 48 k-points, 142 bands, k·p interpolation between the k-points): 22 s on 16 vCPUs (AMD EPYC).", "r²SCAN+rVV10 single point with independent-particle optics (15 atoms, 48 k-points, 1 k-point for the optics, 32 empty bands): 13 s on 16 vCPUs (AMD EPYC).", "Together these used 15 vCPU-minutes."]}}